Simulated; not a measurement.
{"formula": "Ni4Rh2Pt3", "space_group": "C2/m", "property": "magnetocrystalline anisotropy and orbital moments", "method": {"name": "r²SCAN with spin–orbit coupling, in the projected form, by second variation, summed by tetrahedra, without the spins' canting", "program": "dft", "known_error": "On 20 ferromagnetic metals in our tests, given their measured structures and orders, it had the measured easy direction for 16 and the anisotropy constant within a factor of two for 10, but another order can reverse its sign. r²SCAN has no unique form for spins that can tilt. On 60 random magnets with small cells, in the DFT code but with smearing, older PAW data and coarser k-meshes, the spin–orbit part in its multicollinear form, which we trust less, differed from the projected form's by a median of 21%, and had the other sign for 6."}, "notes": ["The anisotropy field is 2K/M, the magnetic hardness is √(K/μ₀M²), and the bound on the energy product is for a coercivity as large as that field.", "With so heavy an element, second variation can be a third off a self-consistent result.", "The anisotropy is for 0 K, and includes the dipolar energy. We haven't tested the orbital moments against measurements.", "An element's sites are numbered as they come in the structure.", "The remaining notes are on the crystal's structure and ground state.", "The magnetic orders were compared without spin–orbit coupling, which is strong on Rh, and can change which is lowest.", "r²SCAN can give a metal moments that are too large, or that the real one lacks, and can choose the wrong order."], "values": {"anisotropy_constant_MJ_per_m3": 1.65, "anisotropy_energy_meV_per_magnetic_atom": 0.2, "easy_axis": "[1 0 −0.39]", "hard_axis": "[104]", "direction_is_clear_of_the_k_point_error": true, "anisotropy_field_T": 6.3, "magnetic_hardness_parameter": 2.2, "bound_on_the_energy_product_kJ_per_m3": 85, "spin_magnetisation_T": 0.65, "orbital_moments_μB": {"spins along [1 0 −0.39]": {"Ni1": 0.042, "Ni2": 0.017, "Rh": 0.041, "Pt1": 0.133, "Pt2": 0.117}, "spins along b": {"Ni1": 0.034, "Ni2": 0.043, "Rh": 0.058, "Pt1": 0.115, "Pt2": 0.1}}}, "structure": {"cell": {"a": 11.281, "b": 3.725, "c": 5.909, "beta": 108.09}, "sites": [["Ni", "4i", 0.2219, 0, 0.3332], ["Ni", "4i", 0.4418, 0, 0.6682], ["Rh", "4i", 0.3318, 0, 0.9966], ["Pt", "2a", 0, 0, 0], ["Pt", "4i", 0.1145, 0, 0.6545]], "relaxed_in": "r²SCAN", "starting_structure": "a calculated one from the Alexandria database"}, "ground_state": {"method": "r²SCAN", "program": "dft", "energy_above_hull_meV_per_atom": 35, "magnetic_order": "ferromagnetic"}, "notes_on_the_results": {"notes": ["Spin–orbit coupling is added to the collinear state by second variation. In r²SCAN the spin moments within atomic spheres are Ni1 1.03, Ni2 0.98, Rh 0.90, Pt1 0.39, Pt2 0.41 μB. The magnetic atoms are taken to be those of Ni1, Ni2 and Rh.", "The easiest direction is [1 0 −0.39]. Spins along b cost 0.202 meV per magnetic atom more, and along [104], the hardest, 0.456. The barrier between the first two is K = 1.65 MJ/m³, to within about 0.13 from the k-points and how they are summed.", "In meV per magnetic atom, the energy along b less that along [1 0 −0.39] is made of +0.170 from spin–orbit coupling in second variation with smearing, +0.032 from removing the smearing and +0.000 from the dipolar fields between the atoms (without a sample's shape). Half the change in each element's spin–orbit energy is Ni −0.141, Rh −0.034, Pt +0.281. That splits what two elements cause together equally between them, and would add up to the first part if second order were exact. Here the shares add up to +0.106, which is far from it, so they are at best a rough guide to which element causes the anisotropy.", "Orbital moments are means over a site's atoms, projected on orthogonalised (Löwdin) atomic orbitals, in second variation, and positive where parallel to the atom's spin.", "The dipolar part is summed over the spin density of the run without spin–orbit coupling. It leaves out each atom's field on itself, taking an atom to be all the points that lie nearest to it.", "In its projected form, r²SCAN sees the spin density only along the direction that is being tested, so a tilt of the spins away from that direction has no exchange field. Symmetry lets the spins cant when they lie along some of these directions. The projected form leaves out the energy of that canting, which can exceed the whole anisotropy, and reverse its sign.", "The finest k-mesh has 10,368 points. The directions' energies are summed on it by tetrahedra, which have no smearing but converge more slowly with the k-mesh. The density, the spin and orbital moments and the elements' shares have a Gaussian smearing of 0.1 eV. The PAW data and the cutoff, of 627 eV, are the defaults of the DFT code."]}, "run_times": {"this_property": ["r²SCAN single point (9 atoms, 384 k-points, spin-polarised): 2.9 min on 8 vCPUs (Intel Xeon).", "NumPy and SciPy, dipolar sum over the spin density: 5 s on 8 vCPUs (Intel Xeon).", "r²SCAN single point with force-theorem magnetic anisotropy, continued from the converged state, 3 runs (9 atoms, 384 k-points, spin-polarised): from 1.8 min to 17 min (10,368-point k-mesh for the non-self-consistent bands) on 8 vCPUs (Intel Xeon), summing to 31 min.", "Together these used 4.5 vCPU-hours."]}}